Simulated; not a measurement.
{"material": "amorphous SiO₂/largely crystalline HfO₂ with an oxide layer of 75% P and 25% Li", "family": "dipole layers between amorphous silica and largely crystalline hafnia", "design": {"dopant": "Li", "codopant": "P", "share": 75}, "added_cations_1e14_per_cm2": {"Li": 1.81, "P": 5.44}, "method": "Learned potentials made this structure. NEP89 quenched the two films, and PET-MAD relaxed them, and then, with every mass set to 25 u, melted the middle of the stack at 5000 K, held it at 3200 K for 4.5 ps, cooled it to 1400 K in 9 ps and then to 100 K, and relaxed it. r²SCAN at 500 eV (PAW, Γ point, dipole correction) then relaxed it for up to 12 steps, towards 0.12 eV/Å. Atoms tagged 0 stayed where the potentials put them, and those tagged 2 moved as one body. The undoped stacks' and crystalline oxides' values were calculated beforehand in the DFT code, with the same PAW files. A threshold shift is the vacuum step of a blank, which is the same stack with a layer of HfO₂, less this stack's. In trials with P alone, no chain of bonds joined the silica to the hafnia in 3 of 16 cells. The shift of such a cell is that of two separate faces with the oxide between them, and not of a bonded gate stack.", "check_against_measurements": "This method missed its check: for six elements, differences between mean shifts were 0.32 V off, where 0.25 was allowed and predicting no change gives 0.44. That supports a large change's direction, and not its size. The other quantities are unchecked. No measured shift was compared for Li. No measured shift was compared for P.", "limits": "There is no silicon channel, gate metal or fixed charge, and the layer was put at the interface by hand. The potentials have no explicit long-range electrostatics. PET-MAD's energies favour large dipoles more than r²SCAN's do, so it probably exaggerates differences between layers. The slab's free faces can set its gap. The melt's height is fixed by an assumed volume for each oxide, which the added thickness mostly repeats.", "note": "This is one small glass. Its step scatters from glass to glass by 0.6 to 1.2 V, depending on the layer, so only the mean of many is a prediction. A state's shares are as the DFT code divides it among the atoms, and another division would give other shares.", "zero_of_the_shifts": "The blank only adds HfO₂ to HfO₂, which should shift nothing, yet its vacuum step lies 0.26 ± 0.05 V from that of the stack with no layer, for an unknown cause. So the zero of these shifts is unsure by about that much, and those from the blank were mostly more negative than the measured ones.", "threshold_shift_of_all_cells_V": {"mean": -0.681, "standard_error": 0.123, "cells": 127, "mean_from_the_stack_with_no_layer": -0.417}, "left_out_of_the_mean_because": "the gap was under 0.2 eV", "r2SCAN": {"vacuum_step_hafnia_less_silica_eV": -4.048, "slab_gap_eV": 0.071, "highest_filled_state_shares": {"Si": 0.06, "O": 0.94, "Hf": 0.0, "Li": 0.0, "P": 0.0}, "lowest_empty_state_shares": {"Si": 0.0, "O": 0.39, "Hf": 0.61, "Li": 0.0, "P": 0.0}, "threshold_shift_V": 2.432, "largest_force_left_eV_per_angstrom": 0.1, "dopants": {"Li": {"effective_coordination_number": 2.79, "oxygen_bond_angstrom": 1.897, "share_of_its_oxygens_on_Si": 0.5, "share_of_its_oxygens_on_Hf": 0.0}, "P": {"effective_coordination_number": 3.71, "oxygen_bond_angstrom": 1.525, "share_of_its_oxygens_on_Si": 0.1, "share_of_its_oxygens_on_Hf": 0.62}}, "Si_O_Si_bridges": 46, "oxygens_on_one_Si": 4, "O_O_bonds": 0}, "structure_from_the_learned_potentials": {"cell_angstrom": [10.5, 10.5, 30.0], "elements": "Si O Si O O O O O O Si O O O O Si Si O Si O Si O O O O Si O Si Si O O Si O O Si Si Si O O O Si O Si O O O Si Si Si Si O O O O O O O O O O O Si Si O O Si O O Si O O O O Hf O O O O O O O O O O O Hf Hf Hf O Hf O O O O O Hf Hf O O Hf O Hf O O O Hf O O O O Hf Hf O O Hf O O O O Hf Hf O O Hf Hf O O Hf O O Hf O O O Hf Hf O O O Hf O Hf O Hf O Li O P O O O O O Li P P P O O O O O O P P O O O O", "tags": "111010101100101011100001100001100000100110101101111001101110001000011100111121222112111212221112212122221211222122212111211211122111122112212222111111111111111111111111", "positions_angstrom": [[5.12, 9.466, 11.604], [10.214, 0.92, 10.367], [2.318, 8.834, 12.51], [9.895, 1.526, 6.381], [5.81, 2.885, 12.686], [2.95, 8.216, 5.659], [3.939, 8.731, 12.466], [3.954, 6.67, 9.084], [8.466, 2.196, 11.986], [9.615, 1.14, 11.928], [7.539, 0.433, 5.612], [5.524, 9.154, 5.584], [1.582, 7.586, 11.801], [8.316, 4.594, 8.024], [7.934, 9.256, 11.669], [4.426, 3.384, 8.907], [3.271, 2.116, 12.717], [6.985, 5.307, 8.767], [1.873, 2.204, 10.674], [0.412, 2.685, 6.924], [1.203, 8.597, 7.57], [1.874, 0.763, 8.548], [1.94, 2.366, 6.508], [7.497, 5.484, 10.27], [8.244, 6.035, 11.593], [10.326, 4.081, 6.359], [7.068, 9.426, 6.054], [8.041, 10.284, 8.654], [0.317, 2.795, 8.553], [6.356, 6.816, 8.366], [1.909, 1.399, 12.088], [9.375, 7.399, 7.604], [2.1, 6.208, 7.153], [9.219, 7.242, 5.987], [4.06, 9.236, 6.314], [2.875, 1.327, 7.358], [0.482, 1.54, 12.817], [3.12, 4.274, 8.578], [8.546, 5.795, 5.662], [6.103, 4.38, 13.322], [6.507, 9.445, 12.426], [1.636, 7.568, 6.38], [8.113, 7.651, 11.685], [5.764, 4.244, 8.554], [7.398, 5.233, 12.761], [4.698, 2.116, 11.804], [8.265, 1.59, 6.49], [5.078, 7.792, 8.842], [0.572, 6.815, 10.77], [4.527, 3.0, 10.467], [7.714, 9.906, 10.167], [0.289, 7.352, 5.454], [3.415, 0.221, 6.315], [9.893, 5.894, 11.437], [5.294, 8.618, 10.219], [9.588, 9.929, 8.318], [4.702, 5.096, 13.51], [4.853, 0.563, 11.371], [9.15, 10.083, 12.337], [7.849, 1.303, 8.068], [10.303, 8.498, 8.368], [2.657, 5.803, 8.628], [1.488, 5.934, 9.757], [7.112, 9.356, 7.686], [8.732, 4.411, 6.481], [4.313, 8.902, 7.865], [8.168, 8.371, 5.453], [0.883, 1.638, 9.524], [2.066, 10.291, 11.867], [10.421, 8.025, 9.897], [4.19, 2.051, 8.004], [7.878, 3.098, 5.988], [4.451, 9.866, 18.753], [7.67, 10.404, 17.147], [0.733, 5.951, 20.905], [5.226, 3.884, 17.132], [0.865, 4.238, 24.546], [6.458, 3.748, 19.72], [4.366, 4.238, 24.546], [0.866, 9.487, 24.547], [9.618, 1.828, 22.537], [4.388, 0.616, 20.775], [4.134, 3.108, 20.065], [7.866, 9.486, 24.546], [7.952, 9.912, 19.24], [4.616, 4.837, 18.977], [6.096, 7.401, 20.416], [4.368, 9.486, 24.546], [2.473, 7.029, 20.366], [6.117, 9.804, 22.727], [6.115, 1.83, 22.537], [9.618, 9.803, 22.726], [2.31, 4.339, 15.003], [3.975, 6.212, 17.379], [0.683, 4.506, 19.206], [2.616, 8.336, 24.117], [4.363, 7.046, 24.484], [2.62, 5.223, 19.384], [9.617, 3.087, 24.119], [1.171, 0.253, 17.122], [4.367, 5.671, 23.016], [7.869, 4.237, 24.547], [7.869, 7.045, 24.487], [4.368, 1.796, 24.494], [9.575, 7.312, 20.432], [2.616, 4.555, 22.728], [0.149, 2.95, 15.516], [1.768, 8.849, 14.081], [9.617, 4.551, 22.724], [6.117, 3.086, 24.12], [9.617, 8.335, 24.118], [7.857, 0.956, 20.769], [0.867, 7.045, 24.491], [4.368, 0.424, 23.021], [2.611, 7.082, 22.533], [4.496, 5.994, 20.83], [0.867, 1.796, 24.492], [6.168, 8.924, 18.986], [7.943, 4.916, 19.012], [0.374, 9.106, 18.138], [2.618, 1.834, 22.539], [3.964, 8.395, 20.048], [9.894, 1.771, 20.404], [2.617, 3.088, 24.121], [1.012, 0.618, 20.947], [3.041, 0.942, 18.572], [2.504, 1.936, 20.484], [6.118, 4.554, 22.729], [6.118, 7.079, 22.535], [5.91, 2.045, 20.49], [7.893, 8.552, 20.786], [0.982, 3.235, 20.842], [9.272, 3.415, 19.432], [7.868, 0.421, 23.019], [0.866, 5.673, 23.017], [0.806, 8.406, 20.088], [6.226, 6.157, 18.85], [7.867, 1.795, 24.489], [0.868, 0.424, 23.02], [7.856, 5.983, 20.848], [7.869, 5.67, 23.017], [9.62, 7.079, 22.535], [6.117, 8.336, 24.117], [2.618, 9.807, 22.73], [3.769, 5.557, 15.065], [1.876, 7.436, 18.181], [3.031, 7.36, 17.15], [7.69, 4.357, 17.082], [0.414, 8.483, 16.198], [2.471, 7.146, 15.71], [1.122, 2.284, 18.7], [2.437, 2.433, 16.59], [3.107, 4.028, 13.35], [6.457, 0.788, 17.131], [1.074, 7.783, 15.006], [6.533, 3.681, 16.376], [9.105, 8.361, 18.566], [3.678, 8.738, 17.253], [6.582, 4.021, 14.918], [5.135, 0.208, 16.756], [6.214, 1.048, 18.71], [1.135, 4.542, 17.226], [1.336, 3.688, 15.94], [1.893, 1.461, 17.621], [9.712, 5.913, 18.914], [9.785, 0.265, 19.033], [0.349, 6.719, 14.338], [6.842, 2.105, 16.404]]}, "structure_after_r2SCAN": {"cell_angstrom": [10.5, 10.5, 30.0], "elements": "Si O Si O O O O O O Si O O O O Si Si O Si O Si O O O O Si O Si Si O O Si O O Si Si Si O O O Si O Si O O O Si Si Si Si O O O O O O O O O O O Si Si O O Si O O Si O O O O Hf O O O O O O O O O O O Hf Hf Hf O Hf O O O O O Hf Hf O O Hf O Hf O O O Hf O O O O Hf Hf O O Hf O O O O Hf Hf O O Hf Hf O O Hf O O Hf O O O Hf Hf O O O Hf O Hf O Hf O Li O P O O O O O Li P P P O O O O O O P P O O O O", "tags": "111010101100101011100001100001100000100110101101111001101110001000011100111121222112111212221112212122221211222122212111211211122111122112212222111111111111111111111111", "positions_angstrom": [[5.283, 9.413, 11.501], [10.265, 0.964, 10.436], [2.479, 8.836, 12.336], [9.895, 1.526, 6.381], [5.975, 2.76, 12.626], [2.95, 8.216, 5.659], [4.083, 8.671, 12.332], [3.954, 6.67, 9.084], [8.631, 2.202, 12.296], [9.718, 1.151, 12.033], [7.539, 0.433, 5.612], [5.524, 9.154, 5.584], [1.668, 7.576, 11.764], [8.316, 4.594, 8.024], [8.053, 9.264, 11.669], [4.426, 3.384, 8.907], [3.433, 2.004, 12.649], [6.981, 5.314, 8.715], [1.929, 2.24, 10.662], [0.412, 2.685, 6.924], [1.203, 8.597, 7.57], [1.874, 0.763, 8.548], [1.94, 2.366, 6.508], [7.512, 5.584, 10.204], [8.349, 6.052, 11.493], [10.326, 4.081, 6.359], [7.068, 9.426, 6.054], [8.041, 10.284, 8.654], [0.317, 2.795, 8.553], [6.339, 6.785, 8.239], [2.032, 1.358, 12.022], [9.375, 7.399, 7.604], [2.1, 6.208, 7.153], [9.219, 7.242, 5.987], [4.06, 9.236, 6.314], [2.875, 1.327, 7.358], [0.676, 1.422, 12.867], [3.12, 4.274, 8.578], [8.546, 5.795, 5.662], [6.355, 4.283, 13.116], [6.607, 9.404, 12.42], [1.636, 7.568, 6.38], [8.22, 7.653, 11.68], [5.764, 4.244, 8.554], [7.651, 5.146, 12.657], [4.843, 2.026, 11.727], [8.265, 1.59, 6.49], [5.098, 7.76, 8.776], [0.63, 6.833, 10.735], [4.584, 2.993, 10.468], [7.769, 9.93, 10.188], [0.289, 7.352, 5.454], [3.415, 0.221, 6.315], [9.982, 5.893, 11.396], [5.452, 8.551, 10.143], [9.588, 9.929, 8.318], [4.989, 5.076, 13.166], [5.017, 0.502, 11.233], [9.274, 10.047, 12.358], [7.849, 1.303, 8.068], [10.303, 8.498, 8.368], [2.657, 5.803, 8.628], [1.507, 5.918, 9.75], [7.112, 9.356, 7.686], [8.732, 4.411, 6.481], [4.313, 8.902, 7.865], [8.168, 8.371, 5.453], [0.9, 1.657, 9.535], [2.214, 10.265, 11.677], [10.462, 8.045, 9.9], [4.19, 2.051, 8.004], [7.878, 3.098, 5.988], [5.355, 10.02, 18.472], [8.642, 10.617, 16.996], [1.606, 6.133, 20.708], [5.957, 3.848, 17.148], [1.769, 4.442, 24.342], [7.394, 3.932, 19.551], [5.27, 4.443, 24.342], [1.77, 9.692, 24.342], [10.522, 2.033, 22.332], [5.272, 0.815, 20.594], [5.041, 3.327, 19.968], [8.77, 9.69, 24.341], [8.836, 10.105, 19.084], [5.478, 5.021, 18.805], [6.997, 7.575, 20.203], [5.272, 9.691, 24.342], [3.356, 7.232, 20.16], [7.021, 10.008, 22.522], [7.019, 2.035, 22.332], [10.522, 10.008, 22.521], [2.741, 4.408, 14.673], [4.807, 6.371, 17.192], [1.557, 4.698, 19.004], [3.52, 8.541, 23.913], [5.267, 7.251, 24.28], [3.502, 5.401, 19.234], [10.521, 3.291, 23.914], [2.139, 0.367, 16.989], [5.271, 5.876, 22.812], [8.773, 4.442, 24.342], [8.773, 7.25, 24.282], [5.272, 2.001, 24.289], [10.434, 7.47, 20.227], [3.52, 4.76, 22.524], [0.786, 2.982, 15.729], [2.066, 8.898, 13.958], [10.521, 4.755, 22.52], [7.021, 3.291, 23.915], [10.521, 8.54, 23.913], [8.749, 1.157, 20.583], [1.771, 7.249, 24.286], [5.272, 0.629, 22.816], [3.515, 7.287, 22.328], [5.396, 6.203, 20.656], [1.771, 2.001, 24.288], [7.07, 9.102, 18.805], [8.808, 5.076, 18.693], [1.254, 9.3, 18.025], [3.522, 2.038, 22.334], [4.844, 8.577, 19.805], [10.801, 1.981, 20.187], [3.521, 3.293, 23.917], [1.923, 0.81, 20.749], [4.025, 1.178, 18.327], [3.424, 2.117, 20.262], [7.022, 4.759, 22.524], [7.022, 7.284, 22.33], [6.802, 2.229, 20.272], [8.77, 8.746, 20.64], [1.87, 3.413, 20.629], [10.163, 3.594, 19.172], [8.772, 0.626, 22.815], [1.77, 5.878, 22.812], [1.689, 8.58, 19.957], [7.098, 6.335, 18.641], [8.771, 2.0, 24.284], [1.772, 0.628, 22.815], [8.747, 6.156, 20.616], [8.773, 5.875, 22.813], [10.524, 7.284, 22.33], [7.021, 8.541, 23.912], [3.522, 10.012, 22.525], [4.023, 5.79, 14.484], [2.754, 7.627, 18.028], [3.867, 7.515, 16.942], [8.315, 4.557, 16.782], [1.079, 8.57, 16.186], [3.197, 7.334, 15.547], [2.067, 2.444, 18.51], [3.261, 2.593, 16.321], [3.411, 3.995, 12.978], [7.384, 0.924, 16.914], [1.635, 7.823, 14.978], [7.148, 3.775, 16.192], [9.982, 8.548, 18.457], [4.541, 8.885, 17.018], [6.812, 4.077, 14.782], [6.108, 0.252, 16.53], [7.073, 1.209, 18.497], [2.036, 4.729, 17.053], [2.001, 3.79, 15.802], [2.82, 1.632, 17.4], [10.57, 6.084, 18.689], [10.678, 0.453, 18.871], [0.951, 6.632, 14.517], [7.664, 2.255, 16.189]]}, "run_times": ["melt and quench of 2 cells with the learned potential PET-MAD, 64 runs (168 atoms): 2,181 to 4,657 s each on 4 vCPUs (AMD EPYC, Intel Xeon).", "r²SCAN relaxation, 128 runs (168 atoms): 106 to 568 s each on 16 vCPUs (AMD EPYC, Intel Xeon).", "HSE06 single point, 4 runs (168 atoms): 390 to 736 s each on 16 vCPUs (AMD EPYC, Intel Xeon)."]}